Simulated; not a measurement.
{"formula": "AgGa5Al6", "space_group": "C2/m", "property": "plasma frequency and Fermi velocity", "method": {"name": "r²SCAN", "program": "The DFT code and BoltzTraP2 26.3.1", "known_error": "In our tests on 28 metals, its plasma frequencies missed the measured ones by 13% in the median and were mostly too high, most of all in the magnets Fe and FeSn, at 1.7 and 2.6 times the measured."}, "notes": ["BoltzTraP2 interpolated the bands from 14000 irreducible k-points. The sums over the Fermi surface are at 300 K, without spin–orbit coupling. The plasma frequency is Drude's, unscreened. All electrons are taken to have one mean free path λ, which isn't calculated. Correlations that make electrons heavier are left out."], "values": {"plasma_frequency_eV": 8.99, "rms_fermi_velocity_1e5_m_per_s": 12.2, "resistivity_times_mean_free_path_1e-16_ohm_m2": 7.87, "lowest_plasma_frequency_eV": 8.74, "highest_plasma_frequency_eV": 9.35, "resistivity_times_mean_free_path_along_best_axis_1e-16_ohm_m2": 7.26, "resistivity_times_mean_free_path_along_worst_axis_1e-16_ohm_m2": 8.35}, "structure": {"cell": {"a": 9.266, "b": 8.723, "c": 4.993, "beta": 100.35}, "sites": [["Ag", "2a", 0, 0, 0], ["Ga", "2d", 0, 0.5, 0.5], ["Ga", "4g", 0, 0.3317, 0], ["Ga", "4h", 0, 0.1653, 0.5], ["Al", "4i", 0.2522, 0, 0.7571], ["Al", "8j", 0.25, 0.1657, 0.2544]], "relaxed_in": "r²SCAN", "starting_structure": "a calculated one from the Alexandria database"}, "ground_state": {"method": "r²SCAN", "program": "dft", "energy_above_hull_meV_per_atom": 90, "magnetic_order": "none"}, "notes_on_the_results": {"notes": ["The plasma frequency is 9.35 eV at 13° from the normal to the bc plane, 8.88 at 13° from c and 8.74 along b, with a root mean square of 8.99. On their own k-mesh, these sums have 0.35 states per eV and atom at the Fermi level.", "The resistivity times λ is 7.26 × 10⁻¹⁶ Ω m² at 15° from the normal to the bc plane, 8.08 at 15° from c and 8.35 along b, with a harmonic mean of 7.87."]}, "run_times": {"this_property": ["r²SCAN single point with band energies, 23 runs (12 atoms, 252 k-points): from 8 s (bands at 300 k-points) to 44 s (bands at 1,555 k-points) on 16 vCPUs (AMD EPYC), summing to 10 min.", "BoltzTraP2, band interpolation and Boltzmann transport, 4 runs (12 atoms): from 14 s (9 bands, 115 irreducible k-points) to 38 s (10 bands, 2,288 irreducible k-points) on 4 vCPUs (AMD EPYC), summing to 85 s.", "BoltzTraP2, band interpolation and Boltzmann transport, 2 runs (12 atoms, 10 bands): 2.6 min (6,710 irreducible k-points) and 10 min (14,000 irreducible k-points) on 32 vCPUs.", "Together these used 9.7 vCPU-hours."]}}